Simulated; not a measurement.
{"formula": "Ba4AgInSe6", "space_group": "P2_1/c", "property": "electric field gradients and quadrupole couplings", "method": {"name": "r²SCAN+rVV10", "program": "dft", "known_error": "In our tests on 74 crystals, 83 quadrupole couplings of various elements lay typically 10% from the measured ones, and within 25% four times in five, though small ones can be far off."}, "notes": ["The gradients are for atoms at rest. Vzz is the tensor's principal value of largest size. A coupling is the size of eQVzz/h, for the isotope's tabulated quadrupole moment Q (Stone, IAEA, INDC(NDS)-0833, 2021). A site's number counts its element's sites in the structure's order.", "Spin–orbit coupling is left out, which can move the gradients at and beside In. In our tests it moved some heavy elements' by next to nothing, and Bi's in Bi₂Se₃ by over half.", "The remaining notes are on the crystal's structure and ground state.", "r²SCAN+rVV10 puts Cu's and Ag's filled d levels too high, so such a compound's gap is typically 0.6 to 1.1 eV too narrow, and can close."], "caution": "Some of these results are doubtful; see the notes after them.", "values": {"sites": {"Ag": {"Vzz_1e21_V_per_m2": -4.55, "asymmetry": 0.28}, "Ba1": {"Vzz_1e21_V_per_m2": -5.07, "asymmetry": 0.93, "isotope": "137Ba", "quadrupole_coupling_size_MHz": 28.9, "highest_NQR_line_MHz": 16.4}, "Ba2": {"Vzz_1e21_V_per_m2": -4.05, "asymmetry": 0.76, "isotope": "137Ba", "quadrupole_coupling_size_MHz": 23.1, "highest_NQR_line_MHz": 12.6}, "Ba3": {"Vzz_1e21_V_per_m2": -4.01, "asymmetry": 0.66, "isotope": "137Ba", "quadrupole_coupling_size_MHz": 22.9, "highest_NQR_line_MHz": 12.2}, "Ba4": {"Vzz_1e21_V_per_m2": -5.39, "asymmetry": 0.89, "isotope": "137Ba", "quadrupole_coupling_size_MHz": 30.8, "highest_NQR_line_MHz": 17.3}, "In": {"Vzz_1e21_V_per_m2": 1.26, "asymmetry": 0.96, "Vzz_axis": "at 38° to its shortest bond (to Se)", "isotope": "115In", "quadrupole_coupling_size_MHz": 23.4, "highest_NQR_line_MHz": 3.6}, "Se1": {"Vzz_1e21_V_per_m2": 10.6, "asymmetry": 0.31}, "Se2": {"Vzz_1e21_V_per_m2": 10.2, "asymmetry": 0.03}, "Se3": {"Vzz_1e21_V_per_m2": 22.5, "asymmetry": 0.51}, "Se4": {"Vzz_1e21_V_per_m2": 22.5, "asymmetry": 0.56}, "Se5": {"Vzz_1e21_V_per_m2": 20.6, "asymmetry": 0.03}, "Se6": {"Vzz_1e21_V_per_m2": 21.5, "asymmetry": 0.09}}}, "structure": {"cell": {"a": 9.02, "b": 9.198, "c": 18.445, "beta": 104.12}, "sites": [["Ag", "4e", 0.0604, 0.1302, 0.3645], ["Ba", "4e", 0.0985, 0.7439, 0.4599], ["Ba", "4e", 0.2182, 0.5781, 0.7135], ["Ba", "4e", 0.2553, 0.0753, 0.7863], ["Ba", "4e", 0.3882, 0.241, 0.0386], ["In", "4e", 0.444, 0.6221, 0.1335], ["Se", "4e", 0.014, 0.6925, 0.281], ["Se", "4e", 0.092, 0.1111, 0.9301], ["Se", "4e", 0.1808, 0.0081, 0.598], ["Se", "4e", 0.3328, 0.5132, 0.9027], ["Se", "4e", 0.4122, 0.6224, 0.5729], ["Se", "4e", 0.4865, 0.1855, 0.2254]], "relaxed_in": "r²SCAN+rVV10", "starting_structure": "a guess, made by putting other elements into another crystal's structure, and relaxing or resizing it with learned potentials"}, "ground_state": {"method": "r²SCAN+rVV10", "program": "dft", "energy_above_hull_meV_per_atom": 0, "magnetic_order": "none"}, "notes_on_the_results": {"notes": ["By Löwdin's projections, In's p orbital along the axis of Vzz holds 0.56 electrons, and the two across it 0.57 each on average. These counts move charge from anions to cations, so they compare only between sites with like neighbours, and to about 0.03 electron. In our tests an imbalance of under 0.2 electron followed the gradient poorly.", "Where the asymmetry is near 1, Vzz's sign and axis say little."]}, "run_times": {"this_property": ["r²SCAN+rVV10 single point with electric field gradients (48 atoms, 32 k-points): 47 s on 16 vCPUs (AMD EPYC).", "r²SCAN+rVV10 single point (48 atoms, 32 k-points): 2.8 min on 16 vCPUs (Intel Xeon).", "Together these used 58 vCPU-minutes."]}}